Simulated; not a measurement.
{"formula": "C8H17NSSi", "space_group": "P-1", "property": "electric field gradients and quadrupole couplings", "method": {"name": "r²SCAN+rVV10", "program": "dft", "known_error": "In our tests on 74 crystals, 83 quadrupole couplings of various elements lay typically 10% from the measured ones, and within 25% four times in five, though small ones can be far off."}, "notes": ["The gradients are for atoms at rest. Vzz is the tensor's principal value of largest size. A coupling is the size of eQVzz/h, for the isotope's tabulated quadrupole moment Q (Stone, IAEA, INDC(NDS)-0833, 2021). A site's number counts its element's sites in the structure's order.", "Our tests had no ²H, and no ¹⁴N in a molecule. Where water or a CH₃, NH₃ or NH₄ group turns, a measured coupling is an average, and can be far smaller.", "The remaining notes are on the crystal's structure and ground state.", "In a crystal of molecules, the gap in r²SCAN+rVV10 was typically 35 to 45% narrower than by G₀W₀ in our tests."], "caution": "Some of these results are doubtful; see the notes after them.", "values": {"sites": {"N": {"Vzz_1e21_V_per_m2": -6.64, "asymmetry": 0.05, "Vzz_axis": "at 88° to its shortest bond (to C)", "isotope": "14N", "quadrupole_coupling_size_MHz": 3.28, "highest_NQR_line_MHz": 2.51}, "H1": {"Vzz_1e21_V_per_m2": 2.88, "asymmetry": 0.03, "isotope": "2H", "quadrupole_coupling_size_MHz": 0.199, "highest_NQR_line_MHz": 0.151}, "H2": {"Vzz_1e21_V_per_m2": 2.87, "asymmetry": 0.03, "isotope": "2H", "quadrupole_coupling_size_MHz": 0.198, "highest_NQR_line_MHz": 0.15}, "H3": {"Vzz_1e21_V_per_m2": 2.73, "asymmetry": 0.07, "isotope": "2H", "quadrupole_coupling_size_MHz": 0.189, "highest_NQR_line_MHz": 0.145}, "H4": {"Vzz_1e21_V_per_m2": 2.86, "asymmetry": 0.03, "isotope": "2H", "quadrupole_coupling_size_MHz": 0.198, "highest_NQR_line_MHz": 0.15}, "H5": {"Vzz_1e21_V_per_m2": 2.9, "asymmetry": 0.02, "isotope": "2H", "quadrupole_coupling_size_MHz": 0.2, "highest_NQR_line_MHz": 0.151}, "H6": {"Vzz_1e21_V_per_m2": 2.76, "asymmetry": 0.02, "isotope": "2H", "quadrupole_coupling_size_MHz": 0.191, "highest_NQR_line_MHz": 0.144}, "H7": {"Vzz_1e21_V_per_m2": 2.72, "asymmetry": 0.04, "isotope": "2H", "quadrupole_coupling_size_MHz": 0.188, "highest_NQR_line_MHz": 0.143}, "H8": {"Vzz_1e21_V_per_m2": 2.68, "asymmetry": 0.08, "isotope": "2H", "quadrupole_coupling_size_MHz": 0.185, "highest_NQR_line_MHz": 0.143}, "H9": {"Vzz_1e21_V_per_m2": 2.75, "asymmetry": 0.08, "isotope": "2H", "quadrupole_coupling_size_MHz": 0.19, "highest_NQR_line_MHz": 0.146}, "H10": {"Vzz_1e21_V_per_m2": 2.82, "asymmetry": 0.08, "isotope": "2H", "quadrupole_coupling_size_MHz": 0.195, "highest_NQR_line_MHz": 0.15}, "H11": {"Vzz_1e21_V_per_m2": 2.68, "asymmetry": 0.08, "isotope": "2H", "quadrupole_coupling_size_MHz": 0.185, "highest_NQR_line_MHz": 0.142}, "H12": {"Vzz_1e21_V_per_m2": 2.89, "asymmetry": 0.03, "isotope": "2H", "quadrupole_coupling_size_MHz": 0.2, "highest_NQR_line_MHz": 0.151}, "H13": {"Vzz_1e21_V_per_m2": 2.86, "asymmetry": 0.04, "isotope": "2H", "quadrupole_coupling_size_MHz": 0.198, "highest_NQR_line_MHz": 0.15}, "H14": {"Vzz_1e21_V_per_m2": 2.85, "asymmetry": 0.03, "isotope": "2H", "quadrupole_coupling_size_MHz": 0.197, "highest_NQR_line_MHz": 0.149}, "H15": {"Vzz_1e21_V_per_m2": 2.72, "asymmetry": 0.09, "isotope": "2H", "quadrupole_coupling_size_MHz": 0.188, "highest_NQR_line_MHz": 0.145}, "H16": {"Vzz_1e21_V_per_m2": 2.84, "asymmetry": 0.04, "isotope": "2H", "quadrupole_coupling_size_MHz": 0.196, "highest_NQR_line_MHz": 0.149}, "H17": {"Vzz_1e21_V_per_m2": 2.88, "asymmetry": 0.03, "isotope": "2H", "quadrupole_coupling_size_MHz": 0.199, "highest_NQR_line_MHz": 0.151}, "Si": {"Vzz_1e21_V_per_m2": 0.83, "asymmetry": 0.21}, "C1": {"Vzz_1e21_V_per_m2": -1.2, "asymmetry": 0.08}, "C2": {"Vzz_1e21_V_per_m2": 3.26, "asymmetry": 0.42}, "C3": {"Vzz_1e21_V_per_m2": 2.72, "asymmetry": 0.73}, "C4": {"Vzz_1e21_V_per_m2": 3.19, "asymmetry": 0.62}, "C5": {"Vzz_1e21_V_per_m2": 3.33, "asymmetry": 0.2}, "C6": {"Vzz_1e21_V_per_m2": 3.41, "asymmetry": 0.15}, "C7": {"Vzz_1e21_V_per_m2": -1.09, "asymmetry": 0.22}, "C8": {"Vzz_1e21_V_per_m2": -1.05, "asymmetry": 0.19}, "S": {"Vzz_1e21_V_per_m2": -19.0, "asymmetry": 0.92, "isotope": "33S", "quadrupole_coupling_size_MHz": 31.9, "highest_NQR_line_MHz": 18.1}}}, "structure": {"cell": {"a": 6.269, "b": 6.878, "c": 13.799, "alpha": 92.13, "beta": 99.26, "gamma": 112.98}, "sites": [["N", "2i", 0.1029, 0.3353, 0.1254], ["H", "2i", 0.0815, 0.7797, 0.5199], ["H", "2i", 0.1228, 0.159, 0.5633], ["H", "2i", 0.0823, 0.8892, 0.7864], ["H", "2i", 0.1564, 0.4249, 0.5589], ["H", "2i", 0.1736, 0.4115, 0.3553], ["H", "2i", 0.218, 0.2703, 0.772], ["H", "2i", 0.2064, 0.4424, 0.9199], ["H", "2i", 0.2319, 0.0989, 0.12], ["H", "2i", 0.1722, 0.963, 0.9155], ["H", "2i", 0.2516, 0.772, 0.8592], ["H", "2i", 0.3464, 0.3039, 0.0433], ["H", "2i", 0.3062, 0.158, 0.345], ["H", "2i", 0.4187, 0.5887, 0.3098], ["H", "2i", 0.4129, 0.6067, 0.4372], ["H", "2i", 0.4466, 0.3553, 0.1722], ["H", "2i", 0.489, 0.0519, 0.2981], ["H", "2i", 0.4983, 0.9139, 0.5728], ["Si", "2i", 0.1546, 0.7634, 0.3474], ["C", "2i", 0.0262, 0.2615, 0.5544], ["C", "2i", 0.063, 0.3065, 0.7716], ["C", "2i", 0.0608, 0.4031, 0.8571], ["C", "2i", 0.1337, 0.5376, 0.1244], ["C", "2i", 0.1139, 0.8309, 0.8577], ["C", "2i", 0.2924, 0.2688, 0.1143], ["C", "2i", 0.3042, 0.5753, 0.3633], ["C", "2i", 0.3834, 0.0411, 0.3551], ["S", "2i", 0.3792, 0.7295, 0.1014]], "relaxed_in": "r²SCAN+rVV10", "starting_structure": "a measured one from the Crystallography Open Database"}, "ground_state": {"method": "r²SCAN+rVV10", "program": "dft", "energy_above_hull_meV_per_atom": 181, "magnetic_order": "none"}, "notes_on_the_results": {"notes": ["By Löwdin's projections, N's p orbital along the axis of Vzz holds 1.49 electrons, and the two across it 1.18 each on average. These counts move charge from anions to cations, so they compare only between sites with like neighbours, and to about 0.03 electron. In our tests such counts followed large changes of a gradient, but not always those of about 10%.", "Where the asymmetry is near 1, Vzz's sign and axis say little.", "The remaining notes are on the crystal's structure and ground state.", "Its volume ends 6% smaller than in the measured structure from which it began. The calculation leaves out thermal and zero-point expansion."]}, "run_times": {"this_property": ["r²SCAN+rVV10 single point with electric field gradients (56 atoms, 80 k-points): 22 s on 16 vCPUs (AMD EPYC).", "r²SCAN+rVV10 single point (56 atoms, 80 k-points): 37 s on 16 vCPUs (Intel Xeon).", "Together these used 16 vCPU-minutes."]}}